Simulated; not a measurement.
{"formula": "Rb3Ce2YS6", "space_group": "C2/m", "property": "band gap", "method": {"name": "HSE06, without phonons or spin–orbit coupling", "program": "dft", "known_error": "We have no test on such magnets, and in our tests on 44 magnetic insulators of 3d metals HSE06 missed the measured gap by 0.7 eV on average."}, "notes": ["The least direct gap is taken within one spin.", "Coordinates of k are in the reciprocal axes of the conventional cell.", "The remaining notes are on the crystal's structure and ground state.", "r²SCAN leaves the 4f electron of trivalent Ce at the Fermi level, which can make an insulator a metal. A partly filled 4f shell has several states in r²SCAN, and a calculation can end in one that is up to 0.1 eV per atom above the lowest.", "r²SCAN+rVV10 can choose the wrong magnetic order, or give one to a crystal that really has none."], "caution": "The crystal's structure or ground state is in some doubt; see the notes after the results.", "values": {"band_gap_eV": 2.95, "gap_type": "indirect, but nearly direct", "valence_top_at": "zone-boundary point k = (0, 0, 0.5)", "conduction_bottom_at": "zone-boundary point k = (0, 1, 0)", "least_direct_gap_eV": 2.97, "least_direct_gap_at": "zone-boundary point k = (0, 1, 0)"}, "structure": {"cell": {"a": 7.236, "b": 12.533, "c": 7.976, "beta": 107.61}, "sites": [["Rb", "2a", 0, 0, 0], ["Rb", "4g", 0, 0.3319, 0], ["Ce", "4h", 0, 0.1665, 0.5], ["Y", "2d", 0, 0.5, 0.5], ["S", "4i", 0.2422, 0, 0.6977], ["S", "8j", 0.2276, 0.3381, 0.6971]], "relaxed_in": "r²SCAN+rVV10", "starting_structure": "a calculated one from the Alexandria database"}, "ground_state": {"method": "r²SCAN+rVV10", "program": "dft", "energy_above_hull_meV_per_atom": 4, "band_gap_eV": 0.76, "magnetic_order": "ferromagnetic", "kind_of_order_is_decided_in_this_method": false}, "notes_on_the_results": {"notes": ["Both edges belong to the majority spin.", "The remaining notes are on the crystal's structure and ground state.", "The magnetic order is undecided, since the lowest states are too close to rank with confidence.", "The gap depends on the order: in r²SCAN+rVV10 and on the same k-points, another state, with opposed spins and no net moment, has a gap that is 0.11 eV wider."]}, "run_times": {"this_property": ["HSE06 single point with band energies (12 atoms, 3×3×3 k-mesh, bands at 6 k-points, spin-polarised): 2.9 min on 16 vCPUs (Intel Xeon)."]}}